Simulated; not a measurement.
{"formula": "InCl", "space_group": "P2_13", "property": "a calculation that gave no result", "of": "relaxed structure and ground state", "method": {"name": "r²SCAN", "program": "VASP 6.6.1", "in_general": "The crystal is relaxed with density functional theory in VASP, a plane-wave PAW code, using r²SCAN, a meta-GGA functional, with spin. DFT starts from a learned potential's guess (PET-MAD or PET-OMat) where that lies near the starting structure, and from the starting structure too where the guess goes far. A few collinear magnetic orders are tried wherever a moment survives, and the relaxation keeps the starting symmetry unless such an order lowers it. All this is at 0 K, for perfectly ordered crystals, without zero-point energy, spin–orbit coupling, a Hubbard U or long-range dispersion forces. VASP gives the energies, forces and stresses, and our own optimiser moves the atoms and the cell, with the stress corrected for the finite cutoff."}, "notes": ["Its times may leave out other runs that it had begun."], "structure": {"relaxed_in": null, "starting_structure": "a measured one from the Crystallography Open Database", "before_relaxation": {"space_group": "P2_13", "cell": {"a": 12.368}, "sites": [["In", "4a", 0.032, 0.032, 0.032], ["In", "4a", 0.469, 0.469, 0.469], ["In", "12b", 0.028, 0.752, 0.778], ["In", "12b", 0.0292, 0.7487, 0.2788], ["Cl", "4a", 0.2029, 0.2029, 0.2029], ["Cl", "4a", 0.7983, 0.7983, 0.7983], ["Cl", "12b", 0.004, 0.304, 0.9472], ["Cl", "12b", 0.0097, 0.3025, 0.45]]}}, "notes_on_the_results": {"notes": ["It was stopped before it finished."]}, "run_times": {"this_calculation": ["The learned potential PET-MAD, first guess at the structure, which DFT may not use (64 atoms): 14 s on 4 vCPUs (AMD EPYC).", "VASP, r²SCAN single point (64 atoms, 4 k-points, spin-polarised, light settings): 36 min on 16 vCPUs (AMD EPYC).", "The learned potential PET-OMat, finite-difference Hessian to precondition DFT's relaxation (64 atoms): 15 s on 4 vCPUs (AMD EPYC).", "VASP, r²SCAN relaxation, unfinished (64 atoms, 4 k-points): 6.0 h on 16 vCPUs (AMD EPYC).", "Together these used 106 vCPU-hours."]}}